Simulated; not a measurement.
{"formula": "Ag2VCl5", "space_group": "Imm2", "property": "relaxed structure and formation energy", "method": {"name": "r²SCAN+U+rVV10 (U = 1 eV on V)", "program": "dft", "known_error": "On oxides and halides with a U in our tests, it missed measured formation enthalpies by 0.03 eV per atom and volumes by 2% on average. Its competing phases and elements may have used any of our builds. Put on one zero, their energies agreed within 0.13 meV per atom in nine of ten, but about one magnetic run in fifty ended in another state."}, "notes": ["A learned potential took the relaxation's first steps, and DFT finished it. No distortion of lower symmetry was looked for, except any that an order of spins or orbitals brings, so the crystal may be unstable against one.", "The hull is built from a list of measured and predicted phases of these elements, in the same method. Most of those were relaxed by a learned potential and then loosely by DFT, which in a few left the potential's cell as it was.", "The energies of the metals with a U, and of O₂, F₂ and Cl₂, each have a shift that is fitted to measured formation enthalpies.", "A label such as Cl1 counts that element's sites, in the structure's order.", "The formation energy is relative to fcc Ag, V's fitted energy and Cl₂'s fitted energy.", "Our list of phases has no other structure of this formula, so none was compared.", "Its gap is called direct or indirect in the zone of the magnetic cell, which is twice as large as the crystal's primitive cell and folds its bands.", "In our tests on five chlorides and bromides, the gap in r²SCAN with a U was up to 1.5 eV too narrow.", "r²SCAN+U+rVV10 can choose the wrong magnetic order, or give one to a crystal that really has none."], "caution": "Some of these results are doubtful; see the notes after them.", "structure": {"cell": {"a": 4.914, "b": 9.604, "c": 8.053}, "sites": [["Ag", "4d", 0, 0.2739, 0], ["V", "2a", 0, 0, 0.3228], ["Cl", "2a", 0, 0, 0.0288], ["Cl", "2a", 0, 0, 0.6066], ["Cl", "2b", 0, 0.5, 0.808], ["Cl", "4d", 0, 0.2503, 0.3267]], "relaxed_in": "r²SCAN+U+rVV10 (U = 1 eV on V)", "before_relaxation": {"source": "a calculated one from the Alexandria database", "space_group": "Cm", "cell": {"a": 10.898, "b": 8.981, "c": 6.388, "beta": 123.88}, "sites": [["Ag", "4b", 0, 0.2175, 0], ["V", "2a", 0.2069, 0, 0.6129], ["Cl", "2a", 0.1098, 0, 0.8498], ["Cl", "2a", 0.4548, 0, 0.9968], ["Cl", "2a", 0.9587, 0, 0.2286], ["Cl", "4b", 0.2592, 0.2213, 0.508]]}}, "values": {"formation_energy_eV_per_atom": -0.96, "energy_above_hull_meV_per_atom": 98, "band_gap_eV": 1.04, "gap_is_direct": false, "least_direct_gap_eV": 1.06, "density_g_per_cm3": 3.88, "volume_Å3_per_atom": 23.76, "magnetic_order": "antiferromagnetic", "kind_of_order_is_decided_in_this_method": true, "net_moment_μB_per_formula_unit": 0.0, "dimensions_of_bonding": 3, "is_polar": true, "nearest_neighbours_Å": {"V–Cl": 2.29, "Ag–Cl": 2.64}, "neighbours": {"Ag": "5 Cl (2 at 2.64, 1 at 2.67 and 2 at 2.84 Å) [2 more Cl at 3.39 Å]", "V": "6 Cl at 2.29 to 2.46 Å [VCl₆ octahedron]", "Cl1": "1 V at 2.37 Å and 2 Ag at 2.64 Å", "Cl2": "1 V at 2.29 Å", "Cl3": "2 V at 2.46 Å and 2 Ag at 2.67 Å", "Cl4": "1 V at 2.40 Å and 3 Ag (1 at 2.64 and 2 at 2.84 Å)"}, "shortest_distances_of_other_pairs_Å": {"Ag–V": 3.58}, "lowest_mixture_of_other_formulas": [{"formula": "AgCl", "space_group": "Fm-3m", "share_of_atoms": 0.5, "formation_energy_eV_per_atom": -0.617, "structure_is_from": "the Materials Project"}, {"formula": "VCl3", "space_group": "P-1", "share_of_atoms": 0.5, "formation_energy_eV_per_atom": -1.498, "structure_is_from": "the Materials Project"}], "energy_above_that_mixture_meV_per_atom": 98}, "notes_on_the_results": {"notes": ["The crystal's relaxation moved far from the starting structure.", "The crystal's relaxation began in space group Cm with 8 atoms in the primitive cell, and ended within 0.03 Å of the higher symmetry of space group Imm2.", "Through its 5 Cl, Ag shares edges with 3 V, and corners with 8 Ag (Ag–Cl–Ag 109 to 170°). Through its 6 Cl, V shares edges with 6 Ag, and corners with 2 V (V–Cl–V 174°).", "Occupations of the d shells' natural orbitals, out of 1 for each spin, with U = 1 eV on V: V, majority 0.99 × 2, 0.36, 0.21, 0.16 and minority 0.26, 0.18, 0.10, 0.08, 0.06.", "The electrons with a U may settle in several states, and this is the lowest that a search found in this cell."]}, "run_times": {"relaxation_and_ground_state": ["The learned potential PET-OMat, first guess at the structure, which DFT may not use (8 atoms): 8 s on 4 vCPUs (Intel Xeon).", "r²SCAN+U+rVV10 single point, 12 runs: from 7 s (8 atoms, 36 k-points, light settings) to 45 s (16 atoms, 16 k-points, spin-polarised, light settings) on 4 vCPUs (Intel Xeon), summing to 5.4 min.", "r²SCAN+U+rVV10 single point, 7 runs (spin-polarised): from 9 s (8 atoms, 100 k-points, light settings) to 45 s (16 atoms, 128 k-points) on 16 vCPUs (Intel Xeon), summing to 2.3 min.", "r²SCAN+U+rVV10 search for the lowest filling of the orbitals, 2 runs (spin-polarised, light settings): 27 s (8 atoms, 12 k-points) and 62 s (16 atoms, 9 k-points) on 4 vCPUs (Intel Xeon).", "r²SCAN+U+rVV10 relaxation, 5 runs (spin-polarised): from 31 s (8 atoms, 256 k-points, 2 steps) to 95 s (16 atoms, 30 k-points, 7 steps) on 16 vCPUs (Intel Xeon), summing to 4.1 min.", "r²SCAN+U+rVV10 single point with band energies, 2 runs (16 atoms, 128 k-points, spin-polarised): 40 s (bands at 52 k-points) and 86 s (bands at 72 k-points) on 16 vCPUs (Intel Xeon).", "Together these used 2.7 vCPU-hours."]}}